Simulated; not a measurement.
{"formula": "SrBi3Ru4O14", "space_group": "C2", "property": "Mössbauer parameters", "of": {"nucleus": "99Ru"}, "method": {"name": "r²SCAN", "program": "dft", "known_error": "In our tests its isomer shifts missed 11 measured ones by 0.06 mm/s on average, of a range of 1.9."}, "notes": ["The parameters are for atoms at rest. Velocities are for the γ ray of 89.4 keV. The coupling is eQVzz, for the excited level's tabulated quadrupole moment Q of +231 mb (Stone, IAEA, INDC(NDS)-0833, 2021). A site's number counts its element's sites in the structure's order.", "The hyperfine field rests on the calculated magnetic order, leaves out its orbital and dipolar parts, which can be as large, and isn't given as a value. In our tests on two oxides, with parallel spins, it was 0.9 and 2.9 times the measured one.", "The isomer shift is against Ru metal, from the density at the nucleus by a straight line that is fitted to the measured shifts of 11 sites. Four of those are complex ions, which we calculated in salts of our own choice. We haven't compared this nucleus's calculated couplings with measured ones.", "Spin–orbit coupling is left out, which can move the gradients at and beside Bi. In our tests it moved some heavy elements' by next to nothing, and Bi's in Bi₂Se₃ by over half.", "The gradients are those of the magnetic state, whose order, uneven filling of the orbitals or slight distortion can give a site a gradient or an asymmetry that the structure's symmetry forbids.", "The gradient at Ru depends on how its open d shell is filled, which spin–orbit coupling, left out here, can change. In our tests on four salts of Fe with nearly degenerate d orbitals, the splittings were mostly 1.6 to 3 times too large.", "The remaining notes are on the crystal's structure and ground state.", "A non-collinear magnetic order, of which none was calculated, may be lower.", "Without a U, r²SCAN can turn an insulating oxide or halide with moments into a metal.", "The magnetic orders were compared without spin–orbit coupling, which is strong on Ru, and can change which is lowest.", "r²SCAN can give a metal moments that are too large, or that the real one lacks, and can choose the wrong order."], "structure": {"cell": {"a": 12.665, "b": 7.347, "c": 7.313, "beta": 125.09}, "sites": [["Sr", "2a", 0, 0, 0], ["Bi", "2b", 0, 0.9782, 0.5], ["Bi", "4c", 0.2342, 0.2706, 0.9759], ["Ru", "2a", 0, 0.5033, 0], ["Ru", "2b", 0, 0.5026, 0.5], ["Ru", "4c", 0.2492, 0.7532, 0.4986], ["O", "4c", 0.0739, 0.4962, 0.8227], ["O", "4c", 0.1219, 0.7027, 0.5688], ["O", "4c", 0.127, 0.3087, 0.5794], ["O", "4c", 0.1295, 0.6956, 0.1805], ["O", "4c", 0.1305, 0.0057, 0.8705], ["O", "4c", 0.1298, 0.3091, 0.1771], ["O", "4c", 0.1733, 0.0024, 0.4317]], "relaxed_in": "r²SCAN", "starting_structure": "a guess, made by putting other elements into another crystal's structure, and relaxing or resizing it with learned potentials"}, "values": {"sites": {"Ru1": {"isomer_shift_mm_per_s": -0.28, "quadrupole_coupling_mm_per_s": -0.75, "Vzz_1e21_V_per_m2": -9.65, "asymmetry": 0.05, "Vzz_axis": "along c", "contact_hyperfine_field_T": null}, "Ru2": {"isomer_shift_mm_per_s": -0.24, "quadrupole_coupling_mm_per_s": -0.59, "Vzz_1e21_V_per_m2": -7.58, "asymmetry": 0.03, "Vzz_axis": "at 71° to its shortest bond (to O)", "contact_hyperfine_field_T": null}, "Ru3": {"isomer_shift_mm_per_s": -0.24, "quadrupole_coupling_mm_per_s": 0.61, "Vzz_1e21_V_per_m2": 7.81, "asymmetry": 0.71, "Vzz_axis": "at 26° to its shortest bond (to O)", "contact_hyperfine_field_T": null}}, "mean_isomer_shift_mm_per_s": -0.25}, "ground_state": {"method": "r²SCAN", "program": "dft", "energy_above_hull_meV_per_atom": 0, "magnetic_order": "ferrimagnetic"}, "notes_on_the_results": {"notes": ["At Ru1 the calculation gives a contact hyperfine field of +30.8 T, counted as positive along the crystal's net spin moment.", "At Ru2 the calculation gives a contact hyperfine field of +28.4 T, counted as positive along the crystal's net spin moment.", "At Ru3 the calculation gives a contact hyperfine field of −35.0 T, counted as positive along the crystal's net spin moment.", "By Löwdin's projections, Ru1's d orbitals hold 6.20 electrons, and dxy + dx²−y² − (dxz + dyz)/2 − dz² is −0.33, with z along the axis of Vzz; Ru2's d orbitals hold 6.20 electrons, and dxy + dx²−y² − (dxz + dyz)/2 − dz² is −0.30, with z along the axis of Vzz; Ru3's d orbitals hold 6.14 electrons, and dxy + dx²−y² − (dxz + dyz)/2 − dz² is +0.28, with z along the axis of Vzz. These counts move charge from anions to cations, so they compare only between sites with like neighbours, and to about 0.03 electron. A positive imbalance makes Vzz more positive, but uneven p orbitals, which aren't counted, often outweigh it.", "The remaining notes are on the crystal's structure and ground state.", "The crystal's relaxation began in space group P1 with 22 atoms in the primitive cell, and ended within 0.03 Å of the higher symmetry of space group C2."]}, "run_times": {"this_property": ["r²SCAN single point with electric field gradients, 2 runs (22 atoms, spin-polarised): 3.6 min (7×7×7 k-mesh) and 8.0 min (9×9×9 k-mesh) on 16 vCPUs (AMD EPYC).", "r²SCAN single point (22 atoms, 384 k-points, spin-polarised): 5.2 min on 16 vCPUs (AMD EPYC).", "Together these used 4.5 vCPU-hours."]}}